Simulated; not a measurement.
{"formula": "VAs", "space_group": "Cmcm", "property": "Bader charges", "method": {"name": "r²SCAN, with Bader's analysis of the density", "program": "our DFT code", "known_error": "In our tests on over 100 crystals, our DFT code's and VASP's mean charges of an element differed by 0.01 e in the median, and by about 0.3 e at most, in perchlorates, where our DFT code's match a calculation with all the electrons."}, "notes": ["A Bader charge is not an oxidation state: in a salt it's usually smaller, and in an alloy it also counts how the atoms share the space.", "Our own script averages the atoms' charges, and gives any maximum of the density on a bond between two like atoms of a non-metal or metalloid to those atoms.", "Electrons between the atoms, as in an electride, count as an atom's unless the density has a maximum there.", "The remaining notes are on the crystal's structure and ground state.", "A non-collinear magnetic order, of which none was calculated, may be lower.", "r²SCAN can give a metal moments that are too large, or that the real one lacks, and can choose the wrong order.", "r²SCAN's large moments on V made several metals' volumes over 5% too large in our tests."], "caution": "The crystal's structure or ground state is in some doubt; see the notes after the results.", "values": {"mean_charges_e": {"V": 1.17, "As": -1.17}, "mean_basin_volumes_Å3": {"V": 10.6, "As": 22.1}}, "structure": {"cell": {"a": 3.453, "b": 6.127, "c": 6.186}, "sites": [["V", "4a", 0, 0, 0], ["As", "4c", 0, 0.3328, 0.25]], "relaxed_in": "r²SCAN", "starting_structure": "a calculated one from the Materials Project"}, "ground_state": {"method": "r²SCAN", "program": "our DFT code", "energy_above_hull_meV_per_atom": 0, "magnetic_order": "antiferromagnetic"}, "notes_on_the_results": {"notes": ["The remaining notes are on the crystal's structure and ground state.", "The crystal's relaxation moved far from the starting structure.", "The crystal's relaxation began in space group Pnma with 8 atoms in the primitive cell, and ended within 0.03 Å of the higher symmetry of space group Cmcm."]}, "run_times": {"this_property": ["Our DFT code, r²SCAN single point with Bader charges (8 atoms, 648 k-points, spin-polarised): 34 s on 16 vCPUs (Intel Xeon)."]}}